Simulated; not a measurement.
{"formula": "Na2PtO3", "space_group": "Fddd", "property": "orbital make-up of the electronic states", "method": {"name": "r²SCAN, with Löwdin's projections of the states", "program": "our DFT code", "known_error": "In our tests on 61 crystals, our DFT code and VASP agreed within 0.05 eV on a centre and 1 point on a share nine times in ten, but another choice of orbitals often changes a share by 10 to 60% of itself, and typically moves a centre by 0.1 eV, or by 0.3 for an early metal's d and 0.7 for a metal's p."}, "notes": ["Our DFT code projects the states on free atoms' orbitals, made orthogonal by Löwdin's method, and our own script averages over energy, so counts and shares are approximate.", "A shell's centre is the mean energy of the middle 80% of its filled states, over all its element's atoms, and its marks are the means around their 10% and 90% points. Its count includes its share of the bonds, so a formally empty shell has one too.", "What a shell has below the lowest energy that is counted, as in the 2s bands of N, O and F, is left out, so its count can be short.", "Energies are from the valence-band top, and states are counted down to −12 eV. A shell may have gaps between its marks, so its centre is a mean and needn't be a level. Weight in a distant band can pull a mark far out, and the centre too.", "The shares of the highest filled and the lowest empty state are means over any states that are degenerate with them. Those within 0.3 eV can differ, since a flatter band nearby can outweigh that state.", "The rest of the states lies in shells that aren't named, such as most elements' outer s, or in no orbital, as between the atoms. Most metals' empty p shells aren't projected on, so their neighbours' counts and shares take in part of that weight.", "These states are calculated without spin–orbit coupling, which would split Pt 5d.", "The remaining notes are on the crystal's structure and ground state.", "In our tests on compounds of Rh, Ir, Pd, Pt or Au with oxygen or a halogen, the gap in r²SCAN was typically 30 to 50% narrower than HSE06's, which may itself be too wide."], "values": {"filled_shells": {"Pt 5d": {"electrons_per_atom": 7.7, "centre_eV": -3.6, "lower_mark_eV": -6.3, "upper_mark_eV": -0.4}, "O 2p": {"electrons_per_atom": 5.0, "centre_eV": -3.28, "lower_mark_eV": -6.1, "upper_mark_eV": -0.7}}, "shares_within_0.3_eV_of_the_valence_band_top_percent": {"O 2p": 56, "Pt 5d": 40, "the rest": 4}, "shares_within_0.3_eV_of_the_conduction_band_bottom_percent": {"Pt 5d": 50, "O 2p": 36, "the rest": 14}, "shares_of_the_highest_filled_state_percent": {"O 2p": 61, "Pt 5d": 37, "the rest": 2}, "shares_of_the_lowest_empty_state_percent": {"Pt 5d": 50, "O 2p": 33, "the rest": 17}}, "structure": {"origin_choice": 2, "cell": {"a": 6.37, "b": 8.932, "c": 18.749}, "sites": [["Na", "16g", 0.125, 0.125, 0.0455], ["Na", "16g", 0.125, 0.125, 0.3692], ["Pt", "16g", 0.125, 0.125, 0.5414], ["O", "16e", 0.4154, 0.125, 0.125], ["O", "32h", 0.1018, 0.355, 0.7144]], "relaxed_in": "r²SCAN", "starting_structure": "a measured one from the Crystallography Open Database"}, "ground_state": {"method": "r²SCAN", "program": "our DFT code", "energy_above_hull_meV_per_atom": 0, "magnetic_order": "none"}, "run_times": {"this_property": ["Our DFT code, r²SCAN single point with density of states (24 atoms, 5×5×5 k-mesh, 11×11×11 k-mesh for the density of states): 40 s on 16 vCPUs (AMD EPYC)."]}}